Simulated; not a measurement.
{"formula": "Ba2Sn3Bi2", "space_group": "C2/m", "property": "orbital make-up of the electronic states", "method": {"name": "r²SCAN+rVV10, with Löwdin's projections of the states", "program": "our DFT code", "known_error": "In our tests on 61 crystals, our DFT code and VASP agreed within 0.05 eV on a centre and 1 point on a share nine times in ten, but another choice of orbitals often changes a share by 10 to 60% of itself, and typically moves a centre by 0.1 eV, or by 0.3 for an early metal's d and 0.7 for a metal's p."}, "notes": ["Our DFT code projects the states on free atoms' orbitals, made orthogonal by Löwdin's method, and our own script averages over energy, so counts and shares are approximate.", "A shell's centre is the mean energy of the middle 80% of its filled states, over all its element's atoms, and its marks are the means around their 10% and 90% points. Its count includes its share of the bonds, so a formally empty shell has one too.", "Energies are from the Fermi level, and states are counted down to −17 eV. A shell may have gaps between its marks, so its centre is a mean and needn't be a level. Weight in a distant band can pull a mark far out, and the centre too.", "Densities of states are of both spins, and are converged to about 5%, except beside narrow peaks and in dips. Those at the Fermi level are averaged over about 0.1 eV, so beside a steep edge they take in its tail.", "The rest of the states lies in shells that aren't named, such as most elements' outer s, or in no orbital, as between the atoms. Most metals' empty p shells aren't projected on, so their neighbours' counts and shares take in part of that weight.", "The empty d shell of Ba is projected on for the shares, and not for the counts.", "The d shell of Ba is wide enough to take in part of the neighbours' states, so its weight at the Fermi level can be too high.", "These states are calculated without spin–orbit coupling, which would split Ba 5p, Bi 6p and Sn 5p."], "structure": {"cell": {"a": 12.193, "b": 5.445, "c": 7.473, "beta": 102.65}, "sites": [["Ba", "4i", 0.3489, 0, 0.2323], ["Sn", "2a", 0, 0, 0], ["Sn", "4i", 0.0992, 0, 0.4183], ["Bi", "4i", 0.3599, 0, 0.753]], "relaxed_in": "r²SCAN+rVV10", "starting_structure": "a calculated one from the Alexandria database"}, "values": {"filled_shells": {"Ba 5p": {"electrons_per_atom": 6.0, "centre_eV": -14.19, "lower_mark_eV": -14.3, "upper_mark_eV": -13.8}, "Sn 5s": {"electrons_per_atom": 1.7, "centre_eV": -7.0, "lower_mark_eV": -9.5, "upper_mark_eV": -2.5}, "Sn 5p": {"electrons_per_atom": 2.8, "centre_eV": -2.66, "lower_mark_eV": null, "upper_mark_eV": -0.6}, "Bi 6s": {"electrons_per_atom": 1.8, "centre_eV": -10.88, "lower_mark_eV": -11.8, "upper_mark_eV": -6.2}, "Bi 6p": {"electrons_per_atom": 3.7, "centre_eV": -2.43, "lower_mark_eV": -5.9, "upper_mark_eV": -0.7}}, "states_at_the_fermi_level_per_eV_per_atom": 0.5, "mean_states_per_eV_per_atom_in_ranges_from_the_fermi_level": {"−1.5 to 0 eV": 0.54, "−0.3 to 0 eV": 0.44, "0 to 0.3 eV": 0.52, "0 to 1.5 eV": 0.52}, "shares_at_the_fermi_level_percent": {"Sn 5p": 45, "Bi 6p": 21, "Ba 5d": 20, "Sn 5s": 7, "Bi 6s": 2, "the rest": 5}, "states_at_the_fermi_level_per_eV_per_atom_of_its_element": {"Ba 5d": 0.36, "Sn 5s": 0.079, "Sn 5p": 0.53, "Bi 6s": 0.041, "Bi 6p": 0.37}}, "ground_state": {"method": "r²SCAN+rVV10", "program": "our DFT code", "energy_above_hull_meV_per_atom": 94, "magnetic_order": "none"}, "notes_on_the_results": {"notes": ["Part of Sn 5p lies far down, among the s bands, which pull its lower mark down to −8.0 eV, so that isn't given as a value.", "Within 1.5 eV of the Fermi level the density of states, per eV and atom and averaged over about 0.1 eV, is highest (0.71) at −1.25 eV. Within 1.5 eV of the Fermi level it is lowest (0.40) at −0.20 eV."]}, "run_times": {"this_property": ["Our DFT code, r²SCAN+rVV10 single point with density of states, 2 runs (7 atoms, 245 k-points, 1,521-point k-mesh for the density of states): 62 to 83 s each on 16 vCPUs (Intel Xeon).", "Of these, the runs added for the analysis of the shells (methods run: r²SCAN+rVV10) used 22 vCPU-minutes.", "Of these, the runs added for the analysis of the Fermi level (methods run: r²SCAN+rVV10) used 17 vCPU-minutes.", "A calculation may also rest on runs that weren't added for it."]}}